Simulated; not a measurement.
{"material": "amorphous SiO₂/largely crystalline HfO₂ with an oxide layer of 75% Nb and 25% Ac", "family": "dipole layers between amorphous silica and largely crystalline hafnia", "design": {"dopant": "Ac", "codopant": "Nb", "share": 75}, "added_cations_1e14_per_cm2": {"Ac": 1.81, "Nb": 5.44}, "method": "Learned potentials made this structure. NEP89 quenched the two films, and PET-MAD relaxed them, and then, with every mass set to 25 u, melted the middle of the stack at 5000 K, held it at 3200 K for 4.5 ps, cooled it to 1400 K in 9 ps and then to 100 K, and relaxed it. r²SCAN at 500 eV (PAW, Γ point, dipole correction) then relaxed it for up to 12 steps, towards 0.12 eV/Å. Atoms tagged 0 stayed where the potentials put them, and those tagged 2 moved as one body. The undoped stacks' and crystalline oxides' values were calculated beforehand in the DFT code, with the same PAW files. A threshold shift is the vacuum step of a blank, which is the same stack with a layer of HfO₂, less this stack's.", "check_against_measurements": "This method missed its check: for six elements, differences between mean shifts were 0.32 V off, where 0.25 was allowed and predicting no change gives 0.44. That supports a large change's direction, and not its size. The other quantities are unchecked. No measured shift was compared for Ac. No measured shift was compared for Nb.", "limits": "There is no silicon channel, gate metal or fixed charge, and the layer was put at the interface by hand. The potentials have no explicit long-range electrostatics. PET-MAD's energies favour large dipoles more than r²SCAN's do, so it probably exaggerates differences between layers. The slab's free faces can set its gap. The melt's height is fixed by an assumed volume for each oxide, which the added thickness mostly repeats.", "note": "This is one small glass. Its step scatters from glass to glass by 0.6 to 1.2 V, depending on the layer, so only the mean of many is a prediction. A state's shares are as the DFT code divides it among the atoms, and another division would give other shares.", "zero_of_the_shifts": "The blank only adds HfO₂ to HfO₂, which should shift nothing, yet its vacuum step lies 0.26 ± 0.05 V from that of the stack with no layer, for an unknown cause. So the zero of these shifts is unsure by about that much, and those from the blank were mostly more negative than the measured ones. This layer's mean shift is negative from the blank and positive from the stack with no layer, so the calculation doesn't show which way it moves a threshold.", "threshold_shift_of_all_cells_V": {"mean": -0.181, "standard_error": 0.074, "cells": 128, "mean_from_the_stack_with_no_layer": 0.084}, "r2SCAN": {"vacuum_step_hafnia_less_silica_eV": -0.908, "slab_gap_eV": 2.923, "highest_filled_state_shares": {"O": 0.94, "Si": 0.0, "Hf": 0.05, "Nb": 0.0, "Ac": 0.0}, "lowest_empty_state_shares": {"O": 0.33, "Si": 0.01, "Hf": 0.02, "Nb": 0.64, "Ac": 0.0}, "threshold_shift_V": -1.019, "largest_force_left_eV_per_angstrom": 0.093, "dopants": {"Ac": {"effective_coordination_number": 5.7, "oxygen_bond_angstrom": 2.52, "share_of_its_oxygens_on_Si": 0.57, "share_of_its_oxygens_on_Hf": 0.36}, "Nb": {"effective_coordination_number": 4.45, "oxygen_bond_angstrom": 1.902, "share_of_its_oxygens_on_Si": 0.38, "share_of_its_oxygens_on_Hf": 0.42}}, "Si_O_Si_bridges": 40, "oxygens_on_one_Si": 16, "O_O_bonds": 0}, "structure_from_the_learned_potentials": {"cell_angstrom": [10.5, 10.5, 30.0], "elements": "O O O O Si O O Si Si Si O O Si O O O O Si Si O O O O O Si Si O Si O O O O O Si Si Si O Si Si Si Si O O O O O O Si O O O O O O O O O O Si Si Si O O Si O O Si O O O Si O O O O O Hf O O Hf O O O O Hf O O O O O O O Hf O Hf O Hf O O Hf O O Hf Hf Hf Hf O Hf Hf O O Hf O O Hf O O O O O O Hf Hf O Hf O O O O O Hf Hf Hf O O Hf O Hf O O Hf O O O O O O O O O Nb O Nb O O O O O O O O O Nb Nb Nb Ac O Nb O Ac", "tags": "10110100000110001001000101100101011111111000110110010101111011101001000121111222212212211111221112221112111221121212212121112112121222221221122211111111111111111111111111", "positions_angstrom": [[3.319, 6.902, 16.658], [8.428, 9.501, 7.524], [1.17, 2.605, 9.81], [3.961, 4.23, 16.814], [6.46, 1.243, 6.047], [0.356, 2.076, 15.922], [7.334, 5.438, 5.764], [0.918, 10.482, 6.562], [5.293, 10.36, 8.292], [8.407, 6.592, 6.223], [3.147, 2.494, 6.13], [0.376, 6.414, 13.017], [7.222, 7.952, 11.297], [2.041, 4.934, 6.101], [6.105, 4.55, 8.014], [6.341, 0.931, 7.64], [5.096, 10.252, 9.875], [0.314, 2.493, 8.374], [7.405, 8.448, 8.219], [1.766, 9.79, 10.163], [0.814, 1.424, 7.284], [8.409, 8.034, 5.392], [5.873, 8.886, 7.831], [4.854, 5.19, 10.26], [0.693, 5.272, 6.968], [5.09, 10.127, 11.473], [5.428, 1.142, 11.975], [3.574, 0.929, 6.176], [9.287, 2.164, 8.767], [5.196, 2.664, 9.731], [3.861, 0.274, 7.651], [3.627, 9.646, 12.03], [2.281, 0.068, 5.664], [0.438, 9.394, 9.314], [2.988, 5.476, 17.345], [3.498, 2.633, 16.769], [6.432, 3.682, 11.747], [0.807, 6.506, 9.764], [9.011, 1.3, 10.11], [8.702, 4.479, 14.895], [2.065, 10.081, 11.712], [7.872, 6.982, 7.715], [10.147, 10.115, 5.613], [5.003, 0.852, 5.377], [6.077, 8.908, 11.954], [10.478, 7.916, 9.703], [0.218, 3.897, 7.633], [6.143, 2.258, 10.997], [1.89, 1.164, 11.941], [9.927, 5.966, 6.197], [1.153, 6.205, 8.196], [6.953, 6.321, 11.336], [7.592, 0.254, 5.387], [3.493, 5.629, 18.902], [3.555, 4.084, 8.141], [7.454, 1.43, 10.485], [4.869, 5.687, 12.835], [10.302, 4.53, 15.226], [0.863, 2.301, 11.406], [6.264, 4.364, 6.382], [5.75, 5.196, 11.632], [9.716, 10.367, 9.801], [10.088, 5.577, 10.506], [4.898, 4.13, 9.055], [9.795, 1.898, 11.413], [6.743, 2.852, 5.933], [3.355, 4.049, 6.515], [1.022, 3.353, 12.672], [0.94, 9.397, 7.766], [4.732, 4.597, 5.827], [8.635, 9.6, 5.914], [7.474, 8.488, 9.817], [4.657, 9.57, 22.807], [9.228, 3.728, 18.091], [7.538, 10.498, 15.713], [6.021, 4.719, 20.911], [7.353, 6.142, 20.412], [7.426, 0.824, 24.567], [2.128, 9.568, 22.601], [0.886, 2.57, 24.189], [7.425, 7.826, 24.579], [2.376, 4.964, 14.464], [7.425, 4.319, 24.573], [4.982, 4.324, 24.616], [0.805, 0.856, 17.786], [4.982, 7.818, 24.618], [4.661, 2.572, 22.802], [8.598, 7.932, 20.99], [5.68, 0.691, 20.805], [6.376, 0.246, 18.506], [3.231, 4.376, 21.12], [8.156, 2.942, 15.189], [6.13, 2.571, 24.196], [9.904, 9.57, 22.81], [9.988, 5.398, 17.367], [8.973, 6.253, 18.964], [2.257, 2.813, 20.273], [4.983, 0.823, 24.618], [7.376, 6.079, 22.618], [6.129, 9.57, 24.199], [2.477, 2.235, 18.021], [3.489, 7.593, 20.98], [6.014, 2.806, 20.928], [0.88, 6.071, 24.192], [9.199, 2.784, 19.865], [7.178, 9.839, 20.531], [7.21, 2.666, 19.354], [3.542, 7.821, 23.087], [6.125, 6.072, 24.199], [8.702, 4.342, 20.988], [2.814, 2.434, 15.313], [8.789, 7.822, 23.1], [2.494, 7.85, 18.743], [7.375, 9.572, 22.614], [4.724, 7.453, 18.965], [4.659, 6.073, 22.799], [10.238, 4.324, 24.62], [2.844, 0.765, 20.578], [2.179, 7.824, 24.565], [0.673, 9.707, 19.094], [9.905, 6.074, 22.806], [2.118, 5.976, 20.495], [2.312, 9.23, 20.366], [4.172, 9.417, 19.4], [3.545, 4.322, 23.084], [0.489, 1.853, 19.57], [9.203, 0.985, 17.515], [2.132, 2.573, 22.601], [6.182, 7.928, 20.31], [2.179, 4.318, 24.558], [9.914, 8.031, 19.399], [3.547, 0.821, 23.084], [8.793, 4.323, 23.099], [10.238, 0.822, 24.618], [9.908, 2.574, 22.806], [0.884, 9.568, 24.191], [8.305, 9.127, 18.712], [8.796, 0.822, 23.096], [2.178, 0.819, 24.555], [1.472, 4.947, 17.217], [4.429, 0.814, 18.973], [2.129, 6.077, 22.605], [10.236, 7.819, 24.623], [7.381, 2.577, 22.612], [1.832, 8.193, 15.063], [8.562, 0.827, 20.904], [8.646, 7.939, 12.079], [9.742, 0.362, 14.142], [4.355, 2.693, 19.728], [1.159, 9.187, 12.693], [1.397, 3.519, 14.561], [0.954, 4.401, 20.02], [7.13, 9.598, 17.309], [0.233, 7.395, 17.53], [8.46, 4.95, 13.376], [2.584, 10.193, 17.354], [4.848, 1.831, 17.096], [0.855, 7.625, 20.717], [6.214, 5.988, 18.646], [5.786, 8.377, 17.298], [0.329, 9.79, 16.33], [2.06, 6.545, 10.734], [9.379, 6.165, 12.174], [1.87, 8.449, 17.01], [0.155, 9.132, 14.479], [2.831, 6.882, 12.931], [9.399, 7.974, 14.713], [9.094, 1.291, 15.646], [8.189, 5.382, 16.137], [6.528, 3.979, 17.514]]}, "structure_after_r2SCAN": {"cell_angstrom": [10.5, 10.5, 30.0], "elements": "O O O O Si O O Si Si Si O O Si O O O O Si Si O O O O O Si Si O Si O O O O O Si Si Si O Si Si Si Si O O O O O O Si O O O O O O O O O O Si Si Si O O Si O O Si O O O Si O O O O O Hf O O Hf O O O O Hf O O O O O O O Hf O Hf O Hf O O Hf O O Hf Hf Hf Hf O Hf Hf O O Hf O O Hf O O O O O O Hf Hf O Hf O O O O O Hf Hf Hf O O Hf O Hf O O Hf O O O O O O O O O Nb O Nb O O O O O O O O O Nb Nb Nb Ac O Nb O Ac", "tags": "10110100000110001001000101100101011111111000110110010101111011101001000121111222212212211111221112221112111221121212212121112112121222221221122211111111111111111111111111", "positions_angstrom": [[3.524, 6.978, 16.356], [8.428, 9.501, 7.524], [1.203, 2.608, 9.769], [4.235, 4.307, 16.597], [6.46, 1.243, 6.047], [0.594, 2.141, 15.724], [7.334, 5.438, 5.764], [0.918, 10.482, 6.562], [5.293, 10.36, 8.292], [8.407, 6.592, 6.223], [3.147, 2.494, 6.13], [0.46, 6.618, 13.0], [7.259, 7.983, 11.283], [2.041, 4.934, 6.101], [6.105, 4.55, 8.014], [6.341, 0.931, 7.64], [5.117, 10.281, 9.873], [0.314, 2.493, 8.374], [7.405, 8.448, 8.219], [1.842, 9.892, 10.084], [0.814, 1.424, 7.284], [8.409, 8.034, 5.392], [5.873, 8.886, 7.831], [4.891, 5.193, 10.258], [0.693, 5.272, 6.968], [5.129, 10.162, 11.469], [5.476, 1.168, 11.977], [3.574, 0.929, 6.176], [9.287, 2.164, 8.767], [5.207, 2.666, 9.731], [3.861, 0.274, 7.651], [3.66, 9.69, 12.005], [2.281, 0.068, 5.664], [0.487, 9.422, 9.326], [3.25, 5.563, 17.091], [3.781, 2.705, 16.566], [6.515, 3.698, 11.696], [0.915, 6.533, 9.768], [9.041, 1.303, 10.118], [8.94, 4.558, 14.75], [2.108, 10.13, 11.651], [7.872, 6.982, 7.715], [10.147, 10.115, 5.613], [5.003, 0.852, 5.377], [6.098, 8.927, 11.939], [10.572, 7.944, 9.763], [0.218, 3.897, 7.633], [6.186, 2.273, 10.981], [1.942, 1.208, 11.916], [9.927, 5.966, 6.197], [1.153, 6.205, 8.196], [7.023, 6.353, 11.253], [7.592, 0.254, 5.387], [3.753, 5.755, 18.645], [3.555, 4.084, 8.141], [7.482, 1.419, 10.478], [5.042, 5.717, 12.842], [10.538, 4.6, 15.046], [0.91, 2.333, 11.366], [6.264, 4.364, 6.382], [5.846, 5.215, 11.596], [9.751, 10.374, 9.807], [10.219, 5.592, 10.499], [4.898, 4.13, 9.055], [9.841, 1.93, 11.394], [6.743, 2.852, 5.933], [3.355, 4.049, 6.515], [1.124, 3.444, 12.547], [0.94, 9.397, 7.766], [4.732, 4.597, 5.827], [8.635, 9.6, 5.914], [7.504, 8.535, 9.807], [4.956, 9.698, 22.579], [9.519, 3.797, 17.877], [7.694, 10.679, 15.511], [6.302, 4.852, 20.717], [7.64, 6.264, 20.191], [7.725, 0.952, 24.339], [2.428, 9.696, 22.373], [1.185, 2.698, 23.961], [7.725, 7.954, 24.35], [2.584, 4.997, 14.31], [7.725, 4.447, 24.345], [5.282, 4.452, 24.387], [1.064, 0.953, 17.555], [5.282, 7.946, 24.39], [4.961, 2.7, 22.574], [8.893, 8.059, 20.77], [6.002, 0.813, 20.589], [6.703, 0.29, 18.305], [3.515, 4.493, 20.889], [8.368, 3.038, 15.028], [6.43, 2.699, 23.968], [10.204, 9.698, 22.582], [10.262, 5.471, 17.184], [9.268, 6.34, 18.78], [2.554, 2.914, 20.033], [5.283, 0.951, 24.39], [7.676, 6.207, 22.39], [6.429, 9.698, 23.971], [2.755, 2.32, 17.808], [3.79, 7.705, 20.734], [6.31, 2.951, 20.719], [1.18, 6.199, 23.964], [9.482, 2.885, 19.659], [7.51, 9.945, 20.288], [7.495, 2.766, 19.146], [3.842, 7.948, 22.859], [6.425, 6.199, 23.971], [8.986, 4.454, 20.763], [3.074, 2.484, 15.128], [9.089, 7.95, 22.872], [2.809, 7.981, 18.486], [7.675, 9.7, 22.386], [5.017, 7.565, 18.768], [4.959, 6.2, 22.571], [10.538, 4.452, 24.392], [3.169, 0.884, 20.387], [2.478, 7.952, 24.337], [0.971, 9.809, 18.87], [10.205, 6.202, 22.578], [2.408, 6.074, 20.273], [2.604, 9.354, 20.128], [4.434, 9.546, 19.143], [3.845, 4.45, 22.856], [0.78, 1.955, 19.345], [9.438, 1.033, 17.308], [2.432, 2.701, 22.373], [6.47, 8.07, 20.102], [2.479, 4.446, 24.33], [10.204, 8.122, 19.179], [3.847, 0.949, 22.856], [9.093, 4.451, 22.87], [10.538, 0.95, 24.39], [10.208, 2.702, 22.578], [1.184, 9.696, 23.963], [8.605, 9.189, 18.48], [9.096, 0.95, 22.868], [2.478, 0.946, 24.327], [1.745, 5.001, 16.984], [4.801, 0.932, 18.813], [2.429, 6.205, 22.377], [10.536, 7.947, 24.394], [7.681, 2.704, 22.384], [1.939, 8.235, 14.858], [8.882, 0.934, 20.682], [8.669, 8.024, 12.073], [9.915, 0.391, 13.988], [4.655, 2.826, 19.515], [1.167, 9.212, 12.55], [1.618, 3.55, 14.412], [1.249, 4.526, 19.755], [7.428, 9.653, 17.064], [0.522, 7.462, 17.346], [8.611, 5.023, 13.247], [2.801, 10.29, 17.038], [5.134, 1.907, 16.907], [1.166, 7.742, 20.477], [6.488, 6.114, 18.458], [6.042, 8.484, 17.085], [0.513, 9.845, 16.152], [2.204, 6.59, 10.675], [9.502, 6.286, 12.112], [2.116, 8.542, 16.789], [0.213, 9.114, 14.358], [3.016, 6.984, 12.89], [9.371, 8.081, 14.756], [9.295, 1.369, 15.46], [8.45, 5.485, 15.979], [6.792, 4.068, 17.282]]}, "run_times": ["melt and quench of 2 cells with the learned potential PET-MAD, 64 runs (170 atoms): 3,037 to 6,193 s each on 4 vCPUs (AMD EPYC, Intel Xeon).", "r²SCAN relaxation, 128 runs (170 atoms): 350 to 2,711 s each on 16 vCPUs (AMD EPYC, Intel Xeon).", "HSE06 single point, 4 runs (170 atoms): 1,071 to 3,193 s each on 16 vCPUs (AMD EPYC, Intel Xeon)."]}